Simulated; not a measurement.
{"material": "Fddd TiGe₂(111) on P4₂/n Nb₃Si(100)", "family": "joints between two conductors", "design": {"substrate": "Nb3Si", "film": "TiGe2", "fit": 1}, "method": "One abrupt interface between two stoichiometric slabs in vacuum, at 0 K, with the film strained to the substrate. Indices are on the axes of each space group's standard setting. Each crystal was relaxed beforehand in r²SCAN+rVV10 in VASP. The learned potential PET-MAD ranked its faces and endings, and with D3 chose the arrangement, and but for magnetic metals and some other magnets set the film's thinning and inner displacements and each slab's far face, which DFT holds as they are. r²SCAN+rVV10 in our DFT code (PAW, 480 eV, dipole correction) relaxed up to 6 Å on each side of the interface, and the same atoms of each slab alone, for up to three pairs of endings. The values are those of the pair with the highest work of separation less the cost of its two cuts, which is the potential's less what the bare slabs gain in DFT.", "check_against_measurements": {"summary": "The works were compared with published values for 30 pairs. The 6 pairs of solid elements, whose values rest on estimated surface energies, were 0.27 J/m² off (root mean square), but the 24 of a metal on a carbide, nitride or boride, mostly measured as liquid drops and then raised by 28% (the median by which the solid metals' calculated surface energies exceed their liquids' measured surface tensions), were 1.3 J/m² too high on average, and their differences hardly beat predicting none (1.15 against 1.26 J/m²). The work functions of 41 faces, nearly all of elements, were 0.31 eV off, and 0.11 eV too low on average. Works between other compounds, and the distance, are unchecked. About a fifth of the library was added after this comparison: most of its magnets, ordered alloys and semimetals, every crystal of over 24 atoms, and those with Pr, Nd or a noble gas.", "properties": {"work of separation": {"bar": "missed, with an error in a change of 1.18 J/m², against a bar of 0.45 and 1.44 for predicting no change", "least_change_taken_as_resolved": "1.45 J/m²"}, "contact potential": {"bar": "missed, with an error in a change of 0.41 eV, against a bar of 0.30 and 0.82 for predicting no change", "least_change_taken_as_resolved": "0.45 eV"}}}, "warnings": ["Only those faces of Nb₃Si that have small cells were tried, so it may have one of lower energy.", "Nothing tests how far the two crystals would react in time, or whether this interface could be grown. Other faces, endings or oxygen contents can give very different values."], "caution": "Some of these results are doubtful; see the notes after them.", "substrate": {"formula": "Nb3Si", "space_group": "P4_2/n", "lattice_lengths_A": [10.206, 10.206, 5.192], "face": "(100)", "cells_in_the_ending": 1, "outer_planes_before_relaxing": "Nb₂, NbSi at 0.8 Å, NbSi at 1.2 Å, Nb₂ at 1.9 Å", "on_the_relaxed_bare_face": "each element's outermost atom lies at a depth of 0.0 Å for Nb and 0.2 Å for Si", "bare_work_function_eV": 3.65}, "film": {"formula": "TiGe2", "space_group": "Fddd", "lattice_lengths_A": [5.016, 8.589, 8.74], "face": "(111)", "cells_in_the_ending": 1, "outer_planes_before_relaxing": "Ge, Ge at 1.0 Å, Ti at 1.3 Å, Ti at 2.3 Å", "on_the_relaxed_bare_face": "each element's outermost atom lies at a depth of 0.0 Å for Ge and 1.0 Å for Ti", "note": "The lattice lengths are the unstrained crystal's, and the bare levels the strained film's.", "bare_work_function_eV": 4.51}, "fit": "4 cells of TiGe₂(111) on 2 of Nb₃Si(100), with [1-10] along [001], in 106.0 Å² and 168 atoms; the film is strained by +4.8% and +4.3% in the plane and −2.1% along its normal", "values": {"work_of_separation_J_per_m2": 3.45, "shortest_distance_across_A": 2.42, "contact_potential_eV": 0.85}, "standard_errors": {}, "definitions": {"work_of_separation_J_per_m2": "The energy to part the interface into two relaxed slabs, with the film still strained.", "shortest_distance_across_A": "The shortest distance between an atom of the substrate and one of the film.", "contact_potential_eV": "The film's work function less the substrate's, on the bare faces that join."}, "search": ["the learned potential PET-MAD, with D3's dispersion, relaxed 96 placings of 3 pairs of endings, and has a work of separation of 3.66 J/m² for this one", "Nb₃Si ends, before relaxing and in one cell of its face, in Nb₂, NbSi at 0.8 Å, NbSi at 1.2 Å, Nb₂ at 1.9 Å", "TiGe₂ ends, before relaxing and in one cell of its face, in Ge, Ge at 1.0 Å, Ti at 1.3 Å, Ti at 2.3 Å"], "other_endings": ["in the same DFT with Nb₃Si ending in NbSi, Nb at 0.6 Å, Nb₂ at 1.2 Å, NbSi at 1.9 Å (the cut goes through a plane of Nb₂Si, and leaves it partly filled, with NbSi), which ranks 0.16 J/m² behind: contact potential +0.19 eV and work of separation 3.38 J/m², with a bare work function of 4.32 eV for Nb₃Si and Ti–Si nearest across (its joined cell's furthest atom, of Ge, moved 2.13 Å; less sure, for a rearranged joined cell)", "in the same DFT with Nb₃Si ending in Nb, Nb₂Si at 0.6 Å, Nb₂Si at 1.5 Å, Nb at 2.1 Å, which ranks 0.38 J/m² behind: contact potential +0.63 eV and work of separation 3.08 J/m², with a bare work function of 3.88 eV for Nb₃Si and Ge–Nb nearest across (its joined cell's furthest atom, of Ge, moved 1.86 Å; less sure, for a rearranged joined cell)"], "bonding": "shortest distance across 2.42 Å (Ge–Si, the film's atom first); contacts within 1.17 times their covalent radii and 0.7 Å of both atoms' shortest: Ge–Si 3.8 per nm² at 2.42–2.51 Å, Ge–Nb 24.5 per nm² at 2.57–3.09 Å, Ti–Nb 7.5 per nm² at 2.65–3.35 Å, Ti–Si 1.9 per nm² at 2.70–3.00 Å", "structure": {"cell_A": [[5.192, 0.0, 0.0], [0.0, 20.413, 0.0], [0.0, 0.0, 40.32]], "symbols": "Nb Nb Si Nb Nb Si Nb Nb Nb Nb Si Nb Nb Si Nb Nb Nb Nb Si Nb Nb Si Nb Nb Nb Nb Si Nb Nb Si Nb Nb Nb Nb Si Nb Nb Si Nb Nb Nb Nb Si Nb Nb Si Nb Nb Nb Nb Si Nb Nb Si Nb Nb Nb Nb Si Nb Nb Si Nb Nb Nb Nb Si Nb Nb Si Nb Nb Nb Nb Si Nb Nb Si Nb Nb Nb Nb Si Nb Nb Si Nb Nb Nb Nb Si Nb Nb Si Nb Nb Ge Ge Ti Ti Ge Ge Ge Ge Ti Ti Ge Ge Ge Ge Ti Ti Ge Ge Ge Ge Ti Ti Ge Ge Ge Ge Ti Ti Ge Ge Ge Ge Ti Ti Ge Ge Ge Ge Ti Ti Ge Ge Ge Ge Ti Ti Ge Ge Ge Ge Ti Ti Ge Ge Ge Ge Ti Ti Ge Ge Ge Ge Ti Ti Ge Ge Ge Ge Ti Ti Ge Ge", "substrate_atoms": 96, "positions_from_the_learned_potential_A": [[1.41, 5.13, 7.17], [0.08, 7.73, 7.9], [4.01, 5.23, 7.43], [2.7, 2.36, 7.89], [0.13, 3.15, 8.48], [3.84, 9.99, 8.26], [2.67, 7.22, 8.65], [1.27, 10.13, 9.0], [2.74, 4.26, 9.68], [0.1, 5.97, 9.75], [1.49, 2.07, 10.33], [4.04, 1.46, 10.37], [3.93, 8.75, 10.66], [1.34, 8.11, 10.72], [0.16, 4.07, 11.45], [2.73, 6.01, 11.58], [1.19, 0.13, 12.02], [2.67, 2.92, 12.51], [3.74, 0.29, 12.66], [0.07, 7.04, 12.75], [2.52, 8.27, 13.49], [4.05, 4.82, 13.57], [5.12, 2.18, 13.73], [1.42, 4.94, 14.18], [5.02, 9.34, 14.68], [2.42, 0.99, 14.8], [1.14, 7.2, 15.38], [3.77, 6.59, 15.5], [3.77, 3.61, 15.84], [1.14, 3.0, 15.96], [2.42, 9.24, 16.5], [5.02, 0.84, 16.67], [1.41, 5.25, 17.12], [5.13, 8.06, 17.58], [4.04, 5.38, 17.72], [2.49, 1.91, 17.89], [0.02, 3.1, 18.59], [3.73, 9.93, 18.63], [2.69, 7.32, 18.73], [1.16, 10.13, 19.29], [2.73, 4.23, 19.65], [0.21, 6.13, 19.75], [1.39, 2.08, 20.51], [4.01, 1.45, 20.83], [4.1, 8.7, 20.87], [1.54, 8.28, 20.94], [0.11, 4.22, 21.52], [2.79, 6.09, 21.59], [1.41, 15.33, 7.17], [0.08, 17.93, 7.9], [4.01, 15.43, 7.43], [2.7, 12.57, 7.89], [0.13, 13.36, 8.48], [3.84, 20.19, 8.26], [2.67, 17.43, 8.65], [1.27, 20.33, 9.0], [2.74, 14.47, 9.68], [0.1, 16.17, 9.75], [1.49, 12.28, 10.33], [4.04, 11.66, 10.37], [3.93, 18.95, 10.66], [1.34, 18.32, 10.72], [0.16, 14.27, 11.45], [2.73, 16.22, 11.58], [1.19, 10.34, 12.02], [2.67, 13.13, 12.51], [3.74, 10.49, 12.66], [0.07, 17.25, 12.75], [2.52, 18.47, 13.49], [4.05, 15.02, 13.57], [5.12, 12.39, 13.73], [1.42, 15.14, 14.18], [5.02, 19.55, 14.68], [2.42, 11.2, 14.8], [1.14, 17.41, 15.38], [3.77, 16.8, 15.5], [3.77, 13.82, 15.84], [1.14, 13.21, 15.96], [2.43, 19.43, 16.6], [5.02, 11.09, 16.66], [1.36, 15.48, 17.16], [5.11, 18.26, 17.64], [3.97, 15.6, 17.75], [2.52, 12.19, 17.84], [0.06, 13.41, 18.61], [3.74, 20.14, 18.81], [2.66, 17.53, 18.89], [1.14, 20.26, 19.41], [2.75, 14.47, 19.81], [0.14, 16.3, 19.8], [1.48, 12.37, 20.51], [3.97, 11.7, 20.49], [3.94, 19.0, 21.2], [1.37, 18.38, 21.08], [0.02, 14.25, 21.7], [2.61, 16.2, 21.69], [2.54, 14.99, 33.15], [0.92, 12.61, 32.51], [5.08, 15.1, 32.18], [2.36, 17.17, 31.21], [2.37, 14.39, 30.78], [5.0, 16.49, 29.97], [5.03, 13.79, 29.68], [2.46, 15.84, 28.68], [2.47, 13.08, 28.43], [5.03, 15.11, 27.35], [5.14, 12.43, 27.11], [2.57, 14.42, 26.22], [1.22, 16.88, 25.93], [4.91, 13.57, 24.66], [3.95, 16.06, 24.63], [2.7, 12.92, 23.12], [1.51, 15.26, 23.83], [0.36, 11.68, 22.58], [1.24, 20.09, 33.15], [4.81, 17.71, 32.51], [3.78, 20.2, 32.18], [1.06, 1.86, 31.21], [1.07, 19.5, 30.78], [3.7, 1.18, 29.97], [3.73, 18.9, 29.68], [1.16, 0.53, 28.68], [1.17, 18.18, 28.43], [3.78, 20.2, 27.39], [3.83, 17.56, 27.01], [1.32, 19.58, 26.15], [5.0, 1.26, 25.68], [3.93, 18.83, 24.51], [2.54, 0.75, 24.33], [1.41, 18.29, 23.71], [0.26, 0.2, 22.83], [5.06, 16.81, 22.35], [5.14, 4.78, 33.15], [3.52, 2.4, 32.51], [2.49, 4.89, 32.18], [4.95, 6.96, 31.21], [4.96, 4.19, 30.78], [2.4, 6.28, 29.97], [2.43, 3.59, 29.68], [5.06, 5.63, 28.68], [5.07, 2.87, 28.43], [2.4, 4.86, 27.41], [2.63, 2.17, 27.2], [5.14, 4.14, 26.21], [3.78, 6.58, 26.01], [2.39, 3.34, 24.96], [1.28, 5.84, 24.63], [0.02, 2.72, 23.66], [3.93, 5.12, 23.79], [2.65, 3.26, 22.26], [3.84, 9.89, 33.15], [2.22, 7.5, 32.51], [1.19, 9.99, 32.18], [3.66, 12.06, 31.21], [3.67, 9.29, 30.78], [1.1, 11.39, 29.97], [1.14, 8.69, 29.68], [3.76, 10.73, 28.68], [3.77, 7.97, 28.43], [1.1, 10.0, 27.38], [1.16, 7.31, 27.05], [3.66, 9.3, 26.23], [2.51, 11.68, 25.72], [1.21, 8.57, 24.74], [5.15, 10.88, 24.89], [3.68, 7.95, 23.81], [3.33, 10.37, 22.81], [0.25, 6.8, 22.36]], "relaxed_positions_A": [[1.41, 5.13, 7.17], [0.08, 7.73, 7.9], [4.01, 5.23, 7.43], [2.7, 2.36, 7.89], [0.13, 3.15, 8.48], [3.84, 9.99, 8.26], [2.67, 7.22, 8.65], [1.27, 10.13, 9.0], [2.74, 4.26, 9.68], [0.1, 5.97, 9.75], [1.49, 2.07, 10.33], [4.04, 1.46, 10.37], [3.93, 8.75, 10.66], [1.34, 8.11, 10.72], [0.16, 4.07, 11.45], [2.73, 6.01, 11.58], [1.19, 0.13, 12.02], [2.67, 2.92, 12.51], [3.74, 0.29, 12.66], [0.07, 7.04, 12.75], [2.52, 8.27, 13.49], [4.05, 4.82, 13.57], [5.12, 2.18, 13.73], [1.42, 4.94, 14.18], [5.02, 9.34, 14.68], [2.42, 0.99, 14.8], [1.14, 7.2, 15.38], [3.77, 6.59, 15.5], [3.77, 3.61, 15.84], [1.14, 3.0, 15.96], [2.43, 9.25, 16.52], [5.02, 0.84, 16.69], [1.45, 5.25, 17.13], [5.15, 8.07, 17.58], [4.08, 5.4, 17.72], [2.5, 1.91, 17.88], [0.04, 3.09, 18.6], [3.73, 9.93, 18.66], [2.72, 7.33, 18.74], [1.16, 10.12, 19.31], [2.76, 4.24, 19.63], [0.24, 6.16, 19.76], [1.43, 2.08, 20.53], [4.05, 1.43, 20.81], [4.18, 8.72, 20.91], [1.61, 8.28, 20.99], [0.15, 4.23, 21.53], [2.85, 6.07, 21.58], [1.41, 15.33, 7.17], [0.08, 17.93, 7.9], [4.01, 15.43, 7.43], [2.7, 12.57, 7.89], [0.13, 13.36, 8.48], [3.84, 20.19, 8.26], [2.67, 17.43, 8.65], [1.27, 20.33, 9.0], [2.74, 14.47, 9.68], [0.1, 16.17, 9.75], [1.49, 12.28, 10.33], [4.04, 11.66, 10.37], [3.93, 18.95, 10.66], [1.34, 18.32, 10.72], [0.16, 14.27, 11.45], [2.73, 16.22, 11.58], [1.19, 10.34, 12.02], [2.67, 13.13, 12.51], [3.74, 10.49, 12.66], [0.07, 17.25, 12.75], [2.52, 18.47, 13.49], [4.05, 15.02, 13.57], [5.12, 12.39, 13.73], [1.42, 15.14, 14.18], [5.02, 19.55, 14.68], [2.42, 11.2, 14.8], [1.14, 17.41, 15.38], [3.77, 16.8, 15.5], [3.77, 13.82, 15.84], [1.14, 13.21, 15.96], [2.43, 19.43, 16.6], [5.02, 11.09, 16.67], [1.38, 15.48, 17.16], [5.11, 18.27, 17.62], [3.99, 15.6, 17.76], [2.52, 12.19, 17.85], [0.06, 13.4, 18.61], [3.73, 20.14, 18.8], [2.66, 17.53, 18.89], [1.17, 20.27, 19.4], [2.74, 14.47, 19.81], [0.16, 16.32, 19.81], [1.47, 12.37, 20.53], [3.98, 11.7, 20.52], [3.94, 19.0, 21.17], [1.38, 18.39, 21.12], [0.03, 14.27, 21.69], [2.65, 16.21, 21.71], [2.55, 14.95, 33.22], [0.93, 12.56, 32.58], [5.09, 15.05, 32.24], [2.36, 17.12, 31.27], [2.37, 14.35, 30.85], [5.0, 16.44, 30.04], [5.04, 13.75, 29.75], [2.47, 15.79, 28.75], [2.48, 13.03, 28.49], [5.05, 15.08, 27.43], [5.14, 12.4, 27.14], [2.57, 14.36, 26.25], [1.24, 16.79, 25.99], [4.93, 13.58, 24.69], [3.96, 16.07, 24.68], [2.7, 12.93, 23.22], [1.52, 15.29, 23.82], [0.35, 11.73, 22.63], [1.25, 20.05, 33.22], [4.82, 17.67, 32.58], [3.79, 20.16, 32.24], [1.07, 1.81, 31.27], [1.08, 19.45, 30.85], [3.71, 1.14, 30.04], [3.74, 18.85, 29.75], [1.17, 0.48, 28.75], [1.18, 18.14, 28.49], [3.76, 20.16, 27.44], [3.83, 17.53, 27.07], [1.27, 19.52, 26.24], [5.03, 1.24, 25.75], [3.96, 18.83, 24.63], [2.5, 0.73, 24.52], [1.42, 18.25, 23.81], [0.31, 0.14, 22.85], [5.07, 16.84, 22.39], [5.14, 4.74, 33.22], [3.52, 2.36, 32.58], [2.49, 4.85, 32.24], [4.96, 6.92, 31.27], [4.97, 4.14, 30.85], [2.41, 6.24, 30.04], [2.44, 3.54, 29.75], [5.06, 5.58, 28.75], [5.07, 2.83, 28.49], [2.42, 4.84, 27.49], [2.6, 2.14, 27.18], [5.14, 4.12, 26.27], [3.77, 6.53, 26.06], [2.39, 3.36, 24.96], [1.29, 5.79, 24.68], [0.01, 2.69, 23.68], [3.95, 5.12, 23.79], [2.71, 3.27, 22.25], [3.84, 9.84, 33.22], [2.22, 7.46, 32.58], [1.19, 9.95, 32.24], [3.66, 12.02, 31.27], [3.67, 9.25, 30.85], [1.11, 11.34, 30.04], [1.14, 8.64, 29.75], [3.76, 10.69, 28.75], [3.78, 7.93, 28.49], [1.11, 9.98, 27.43], [1.16, 7.29, 27.08], [3.69, 9.24, 26.26], [2.53, 11.64, 25.74], [1.2, 8.55, 24.81], [5.14, 10.86, 24.94], [3.65, 7.92, 23.84], [3.36, 10.38, 22.85], [0.3, 6.83, 22.41]], "largest_force_eV_per_A": 0.041}, "notes_on_the_results": {"warnings": ["The joined cell has rearranged, moving an atom of Ge in TiGe₂ by 1.4 Å, and another search could end elsewhere."]}, "run_times": ["structure search with the learned potential PET-MAD and D3 (168 atoms): 697 s on 16 vCPUs (AMD EPYC).", "r²SCAN+rVV10 relaxation of a slab in our DFT code, 7 runs (72 to 168 atoms): 249 to 2,360 s each on 16 vCPUs (AMD EPYC, Intel Xeon).", "r²SCAN+rVV10 single point of a slab in our DFT code, 3 runs (168 atoms): 133 to 402 s each on 60 vCPUs (AMD EPYC).", "r²SCAN+rVV10 single point of a slab in our DFT code, 4 runs (72 to 96 atoms): 64 to 164 s each on 16 vCPUs (AMD EPYC, Intel Xeon)."]}